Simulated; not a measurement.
{"formula": "Cs3K2ScF9", "space_group": "P-3m1", "property": "Bader charges", "method": {"name": "r²SCAN, with Bader's analysis of the density", "program": "our DFT code", "known_error": "In our tests on over 100 crystals, our DFT code's and VASP's mean charges of an element differed by 0.01 e in the median, and by about 0.3 e at most, in perchlorates, where our DFT code's match a calculation with all the electrons."}, "notes": ["Sites are numbered by element in the order of the structure's list, and are given only where an element's atoms differ by 0.05 e or more.", "A Bader charge is not an oxidation state: in a salt it's usually smaller, and in an alloy it also counts how the atoms share the space.", "Our own script averages the atoms' charges, and gives any maximum of the density on a bond between two like atoms of a non-metal or metalloid to those atoms.", "Electrons between the atoms, as in an electride, count as an atom's unless the density has a maximum there.", "The remaining notes are on the crystal's structure and ground state.", "r²SCAN can give a metal moments that are too large, or that the real one lacks, and can choose the wrong order."], "caution": "The crystal's structure or ground state is in some doubt; see the notes after the results.", "structure": {"cell": {"a": 6.527, "c": 8.407}, "sites": [["Cs", "1a", 0, 0, 0], ["Cs", "2d", "1/3", "2/3", 0.3283], ["K", "2d", "1/3", "2/3", 0.7974], ["Sc", "1b", 0, 0, 0.5], ["F", "3e", 0.5, 0, 0], ["F", "6i", 0.1457, 0.8543, 0.6384]], "relaxed_in": "r²SCAN", "starting_structure": "a calculated one from the Alexandria database"}, "values": {"mean_charges_e": {"Cs": 0.93, "K": 0.88, "Sc": 2.23, "F": -0.75}, "charges_of_unlike_sites_e": {"F1": -0.61, "F2": -0.82}, "mean_basin_volumes_Å3": {"Cs": 36.8, "K": 17.6, "Sc": 8.0, "F": 17.4}}, "ground_state": {"method": "r²SCAN", "program": "our DFT code", "energy_above_hull_meV_per_atom": 61, "magnetic_order": "ferromagnetic", "kind_of_order_is_decided_in_this_method": false}, "notes_on_the_results": {"notes": ["The remaining notes are on the crystal's structure and ground state.", "The magnetic order is undecided, since the lowest states are too close to rank with confidence.", "The ground state's Fermi level lies less than 0.1 eV below a gap of about 7.4 eV, with 1 hole between them for every 15 atoms. The crystal's carriers and moments are those of holes in its anions' p bands. A functional without exact exchange spreads such holes too far, and so can a hybrid on the same symmetric structure. A real crystal would probably trap them, on single anions or in bonds between two, and not be a magnetic metal."]}, "run_times": {"this_property": ["Our DFT code, r²SCAN single point with Bader charges (15 atoms, 288 k-points, spin-polarised): 49 s on 16 vCPUs (Intel Xeon)."]}}